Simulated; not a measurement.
{"formula": "KTiCl3", "space_group": "P1", "property": "altermagnetism and spin splitting", "method": {"name": "r²SCAN+U+rVV10 (U = 1.4 eV on Ti)", "program": "dft", "known_error": "Its classing of a given order agreed with a second analysis for all 137 antiferromagnets in our tests, so it is as sure as the calculated order and structure."}, "notes": ["These values belong to the calculated collinear order, which may well not be the real one, and another order would have others.", "The remaining notes are on the crystal's structure and ground state.", "In our tests on five chlorides and bromides, the gap in r²SCAN with a U was up to 1.5 eV too narrow.", "r²SCAN+U+rVV10 can choose the wrong magnetic order, or give one to a crystal that really has none.", "With a U, an order of the d orbitals can distort a crystal far more than it really does."], "caution": "The crystal's structure or ground state is in some doubt; see the notes after the results.", "structure": {"cell": {"a": 6.321, "b": 11.806, "c": 11.939, "alpha": 60.59, "beta": 89.99, "gamma": 89.98}, "sites": [["K", "1a", 0, 0, 0], ["K", "1a", 0.0004, 0.3388, 0.3195], ["K", "1a", 0.0103, 0.6608, 0.6597], ["K", "1a", 0.4973, 0.3238, 0.6746], ["K", "1a", 0.4965, 0.6643, 0.9899], ["K", "1a", 0.5065, 0.0061, 0.3323], ["Ti", "1a", 0.1582, 0.3316, 0.9967], ["Ti", "1a", 0.3642, 0.9998, 0.6623], ["Ti", "1a", 0.3716, 0.6654, 0.3292], ["Ti", "1a", 0.6447, 0.3322, 0.9959], ["Ti", "1a", 0.8502, 0.9989, 0.6634], ["Ti", "1a", 0.8572, 0.6645, 0.3303], ["Cl", "1a", 0.1079, 0.0328, 0.484], ["Cl", "1a", 0.1077, 0.1441, 0.7], ["Cl", "1a", 0.1091, 0.8176, 0.8087], ["Cl", "1a", 0.1146, 0.6912, 0.1525], ["Cl", "1a", 0.1153, 0.8169, 0.3577], ["Cl", "1a", 0.1165, 0.4848, 0.4802], ["Cl", "1a", 0.3999, 0.506, 0.833], ["Cl", "1a", 0.4005, 0.1677, 0.9835], ["Cl", "1a", 0.4008, 0.3239, 0.1692], ["Cl", "1a", 0.6071, 0.9754, 0.8428], ["Cl", "1a", 0.608, 0.8439, 0.6343], ["Cl", "1a", 0.609, 0.1814, 0.5091], ["Cl", "1a", 0.6152, 0.5207, 0.2862], ["Cl", "1a", 0.6146, 0.6279, 0.5135], ["Cl", "1a", 0.6158, 0.8503, 0.1843], ["Cl", "1a", 0.8998, 0.1598, 0.1578], ["Cl", "1a", 0.9002, 0.4937, 0.0071], ["Cl", "1a", 0.9007, 0.3407, 0.8264]], "relaxed_in": "r²SCAN+U+rVV10 (U = 1.4 eV on Ti)", "starting_structure": "a calculated one from the Materials Project"}, "values": {"is_altermagnet": false, "largest_spin_moment_within_a_sphere_μB": 1.52}, "ground_state": {"method": "r²SCAN+U+rVV10", "program": "dft", "energy_above_hull_meV_per_atom": 10, "magnetic_order": "antiferromagnetic", "kind_of_order_is_decided_in_this_method": false}, "notes_on_the_results": {"notes": ["In the calculated order, spins are opposed in all of the Ti3–Ti6 pairs at 3.07 Å and in all of the Ti2–Ti5 pairs at 3.07 Å. An element's sites are numbered as they come in the structure. The real crystal's pattern can be another.", "It isn't an altermagnet, since a translation takes one spin's atoms to the other's, which makes the two spins' bands the same at every k-point. None of the orders that were searched is one.", "The remaining notes are on the crystal's structure and ground state.", "The crystal's relaxation began in space group P6_3 with 30 atoms in the primitive cell, and didn't keep that symmetry.", "Started from a learned potential's guess instead, DFT relaxes the crystal into another form, with space group P1 and 25.73 Å³ per atom, which is 6 meV per atom lower.", "The crystal lies 10 meV per atom above another structure of this formula, one from our own calculations in space group Pnma."]}}